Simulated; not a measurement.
{"formula": "Pt2SnS6", "space_group": "C2/m", "property": "point defect", "of": {"defect": "interstitial S"}, "method": {"name": "HSE06 supercell at one k-point, with the atoms held where r²SCAN+rVV10 left them after a search in PBEsol, and corrected for its size", "program": "VASP 6.6.1, with our DFT code for the band gap and the permittivities, and pydefect 0.10.1 for the correction"}, "notes": ["Charges from 0 to −2 were calculated, in a supercell of 54 atoms whose images lie 10.7 Å apart. There, at one mean-value k-point, away from Γ, VASP relaxed nine defect structures with PBEsol, and then, with r²SCAN+rVV10, the best at each charge that the defect held. A relaxation stops, often at its first step in the second functional, once it is predicted to gain under 4 meV more in the first or 8 meV in the second, and that gain is counted. One that runs out of steps may have up to 50 meV left. The size correction (after Kumagai and Oba) uses a static permittivity of 6.4 to 16.0 by axis.", "Only its likeliest places were calculated, so a lower one may have been missed. Only the nearest neighbours are listed, so longer bonds may be left out.", "The remaining notes are on the crystal's structure and ground state.", "The gap in r²SCAN+rVV10 is typically 20 to 30% too narrow, by our tests."], "caution": "Some of these results are doubtful; see the notes after them.", "values": {"host_band_gap_eV": 1.93, "stable_charges": [0], "further_charges_may_be_stable": true, "transition_levels": []}, "structure": {"cell": {"a": 11.417, "b": 3.579, "c": 9.937, "beta": 113.78}, "sites": [["Pt", "4i", 0.3312, 0, 0.6641], ["Sn", "2a", 0, 0, 0], ["S", "4i", 0.0165, 0, 0.2647], ["S", "4i", 0.3206, 0, 0.42], ["S", "4i", 0.3257, 0, 0.9016]], "relaxed_in": "r²SCAN+rVV10", "starting_structure": "a calculated one from the Alexandria database"}, "ground_state": {"method": "r²SCAN+rVV10", "program": "our DFT code", "energy_above_hull_meV_per_atom": 0, "magnetic_order": "none"}, "notes_on_the_results": {"notes": ["VASP then ran HSE06 on three of the defect's structures and on the perfect cell, with the atoms held. Those are the states that were stable in r²SCAN or might become so, and the hybrid hasn't tested any other charge. The valence-band top is the perfect cell's highest level, moved by r²SCAN's step from its k-point to the true top, and the gap of 1.9 eV is HSE06's by our DFT code. These values leave out spin–orbit coupling, which widens the ground state's gap by 0.02 eV.", "The defect is neutral at every Fermi level, with no level found in the gap. No positive state was found to be stable in the gap. No negative state was found to be stable in the gap (though the crossing (0/−2) lies only 0.24 eV inside the conduction band).", "Counting from the valence-band top, the study from r²SCAN+rVV10's energies, in the same gap, has no level in the gap.", "At a charge of 0, it has 1 S at 1.97 Å and 1 Pt at 2.31 Å, and one S atom has moved 1.1 Å away from it.", "At a charge of −2, HSE06 leaves a force of 0.9 eV/Å, net of any in the perfect cell, on an atom of a localised state that misses being stable by 0.49 eV, so that state might gain up to some tenths of an eV by relaxing.", "No run was made at a positive charge, since the search stops where PBEsol shows no level of the defect's own for more holes, so such a state isn't ruled out."], "on_the_method": {"known_error": "This sort of defect wasn't checked systematically, but donors' levels deeper than 0.1 eV were 0.3 eV from measured ones on average, and anion vacancies' 0.5 eV."}}, "run_times": {"this_property": ["Our DFT code, r²SCAN single point, 2 runs (9 atoms): 9 s (54 k-points) and 17 s (240 k-points) on 4 vCPUs (AMD EPYC).", "Our DFT code, r²SCAN single point with band energies, 4 runs (9 atoms, 54 k-points): from 10 s (bands at 15 k-points) to 17 s (bands at 103 k-points) on 4 vCPUs (AMD EPYC), summing to 50 s.", "Our DFT code, HSE06 single point with band energies (9 atoms, 120 k-points, bands at 8 k-points): 2.9 min on 16 vCPUs (Intel Xeon).", "Our DFT code, r²SCAN single point with band energies (9 atoms, 135 k-points, bands at 4 k-points): 14 s on 4 vCPUs (Intel Xeon).", "Our DFT code, r²SCAN DFPT Γ-point phonons, permittivity and Born charges with their ground state (9 atoms, 120 k-points, further k-points of its own for the field's response): 1.8 min on 16 vCPUs (Intel Xeon).", "pydefect, finite-size charge corrections, 11 runs: 2 to 5 s each on 4 vCPUs (Intel Xeon), summing to 33 s.", "Its runs, timed or not, include those on the perfect crystal, and the semilocal search for the defect's structures."]}}